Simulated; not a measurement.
{"title": "Cl₂ breaking the Si–Si back bond of (*Ge)(*Si)SiCl₂, on Si(100)-(2×1), with one Cl on each dimer atom (after 1 Cl₂)", "sort": "cleavage of a back bond", "process": "chemical etching, by neutral molecules or atoms in a vacuum, with no ions, light or solvent", "equation": "(*Ge)(*Si)SiCl₂ + Cl₂(g) → (*Ge)SiCl₃ + *SiCl", "notation": "A star marks an atom that is bound to the rest of the solid, a dot a dangling bond, and (g) one molecule or atom in the gas.", "surface": "Si(100)-(2×1), with one Cl on each dimer atom. Ge took the place of one of the Si atoms that bind the reacting atom to the solid. The surface had already been through (*Ge)(*Si)(*SiCl)SiCl + Cl₂(g) → (*Ge)(*Si)SiCl₂ + *SiCl₂. Each earlier step gave the lowest such product that a search found, whatever its barrier.", "molecules": ["Cl₂, chlorine"], "series": [{"series": "A molecule breaks one of a surface atom's bonds (the proton's relay: none; the surface: Si(100)-(2×1), with one Cl on each dimer atom; the site: 1; the bond: to *Si (a back bond); the atom's end groups: Cl₂; the atom's bonds to the solid: 2; the earlier steps: 1 × Cl₂; the atom's replaced neighbours: 1 Ge)", "what_changes": "the etchant", "here": "Cl₂"}, {"series": "A molecule breaks one of a surface atom's bonds (the etchant: Cl₂; the proton's relay: none; the surface: Si(100)-(2×1), with one Cl on each dimer atom; the site: 1; the atom's end groups: Cl₂; the atom's bonds to the solid: 2; the earlier steps: 1 × Cl₂; the atom's replaced neighbours: 1 Ge; the kind of bond: one to the solid)", "what_changes": "the bond", "here": "to *Si (a back bond)"}, {"series": "A molecule breaks one of a surface atom's bonds (the etchant: Cl₂; the proton's relay: none; the surface: Si(100)-(2×1), with one Cl on each dimer atom; the site: 1; the atom's end groups: Cl₂; the atom's bonds to the solid: 2; the earlier steps: 1 × Cl₂; the kind of bond: one to the solid)", "what_changes": "the atom's replaced neighbours, and where an atom has unlike bonds the one that breaks", "here": "1 Ge, bond to *Si (a back bond)"}, {"series": "A molecule breaks one of a surface atom's bonds (the etchant: Cl₂; the proton's relay: none; the surface: Si(100)-(2×1), with one Cl on each dimer atom; the site: 1; the atom's end groups at first: Cl; the atom's replaced neighbours: 1 Ge; the kind of bond: one to the solid; the earlier steps' gas: Cl₂)", "what_changes": "the number of earlier steps on that atom, and where an atom has unlike bonds the one that breaks", "here": "1, (*Ge)(*Si)SiCl₂, bond to *Si (a back bond)"}, {"series": "A molecule breaks one of a surface atom's bonds (the etchant: X₂; the proton's relay: none; the surface: Si(100)-(2×1), with one X on each dimer atom; the site: 1; the bond: to *Si (a back bond); the atom's end groups: X₂; the atom's bonds to the solid: 2; the earlier steps: 1 × X₂; the atom's replaced neighbours: 1 Ge)", "what_changes": "the halogen X", "here": "Cl"}], "method": {"slab": "The slab was cut from the bulk crystal, with 7 atomic layers and an H-capped back. The lowest 2 layers and their H are held. For this record DFT relaxed all but the 32 held atoms of the slab's 82 (GeSi₅₅H₁₆Cl₁₀), in a periodic cell of 10.87 by 10.87 Å at 90° (1.18 nm²) that is 25 Å high. The cell's sides and the held atoms' places were set beforehand, with our DFT code, another plane-wave PAW code.", "dft": "Plane-wave PAW DFT in VASP 6.6.1, with a cutoff of 500 eV, a 2×2 mesh of k-points shifted from Γ by 0.5 and 0.5 of a step, Gaussian smearing of 0.01 eV and a dipole correction. Each gas is one molecule in a box, at the same cutoff. The PAW datasets are VASP's Cl_h, Ge_GW, H_GW and Si, whose projectors are applied in real space on slabs. Structures were converged on r²SCAN+rVV10's own forces, to 0.03 eV/Å unless a doubt says otherwise, by our optimiser, in which a learned potential only chooses the next point. Each energy is then a single point from a fresh start, with its total moment held at a whole number. Where a closed shell on a slab had orbitals that polarise easily, or a narrow gap, a start with opposed moments was tried too, and a triplet if that won, if the gap was narrow or, in r²SCAN+rVV10, if one atom had filled and empty levels close together. A molecule with a small gap was tried at other total moments. Other methods began from r²SCAN+rVV10's moments, and on a slab kept an open shell's total. The lowest state is given, and that search can miss a lower one. The values in HSE06-D3(BJ), rev-vdW-DF2 and RPBE are such single points on r²SCAN+rVV10's structures, and not those methods' own minima or saddles. RPBE has no dispersion term, so can put a state that dispersion binds, as it does a large adsorbed molecule, far too high. Short launches in RPBE start each run, seed its spins, and print the charges of r²SCAN+rVV10's orbitals, which they then hold still. Their energies and forces, of which VASP can warn, aren't used. HSE06's exact exchange is on VASP's coarser grid (PRECFOCK = Fast), which by an estimate puts about 1% of such cases off by 0.02 to 0.05 eV, or over 10% of a small value.", "search": "Paths were searched with the potential PET-MAD (PET-MAD-S 1.6, learned from r²SCAN without spin), with D3(BJ) added. From 1 choice of reacting atoms it relaxed 80 poses with the bonds half made, tried to climb from 1 of them to saddles, and drove the bonds from 26 other starts, and found 0 paths. A path, or another reaction altogether, may exist. Beside those counts, a second search from 21 new starts, with another learned potential, offered DFT no further path. Paths that begin after some other reaction were refused. That was so for 20 of the first search's tries, so another reaction may come first. Products with no other broken bond were also sought from every side of the bond. A further try sought open lines along which to lead the etchant to the bond, but none looked promising in PET-MAD, so DFT followed none.", "zero_point_terms": "They are harmonic, from the vibrations of 10 atoms at and around the reacting bonds, with all the others held. DFT's are from central differences of 0.03 Å, which soften the turning of an X–H, so that a free H₂'s or HF's reads up to about 200i cm⁻¹. "}, "known_errors": ["Where 17 saddles from the same search were set against experiments, mostly for small molecules on silicon and metals, r²SCAN+rVV10's energy from the gas was off by 0.38 eV on average (70% of their mean size), and too low in 16. Against seven measured activation energies of eliminations from silanes, halodisilanes and germanes in the gas, r²SCAN+rVV10 with zero-point terms was off by 0.18 eV on average (8%), and missed our mark on the changes between like reactions (0.28 eV off, or about 100% of their mean size). On those molecules ωB97M-V (7%) and CCSD(T) (5%) met our marks. The highest step of one atom's removal didn't predict the measured activation energies of eight whole etches of Si and SiO₂, and missed our mark. Three of those, all by halogens or their atoms, had a stage for which no path to a stable product was found, and the other five were off by 0.8 eV on average (about 80%). These checks, and any counts of repeated searches, are from calculations in our DFT code, another code. The quickest 26 of 28 steps that were searched afresh in both codes had the same sort of outcome, though in one a search found only a part of the path. Their r²SCAN+rVV10 barriers and other energies differed by a mean 0.018 eV (under 2%), and by at most 0.05 eV but for two reaction energies (0.13 and 0.28 eV), whose searches probably found different products. The other 2 weren't compared.", "In a random 44 steps with a whole barrier, a harder search from another seed moved that by a mean 0.04 eV (3%), and lowered no highest saddle by over 0.05 eV, but in two it found only a barrier 0.3 or 0.5 eV (5 or 48%) higher. Of eight with a partial or stray path, it lowered one by 1.05 eV (75% of those barriers' mean). Of 11 with no barrier, it gave a saddle in one. ", "Energies are electronic ones, extrapolated to no smearing, with no zero-point, thermal or entropy terms and no spin–orbit coupling. They hold for this slab and coverage, and the slab's size wasn't varied for this case.", "A surface that earlier steps prepared may not be in its lowest form. "], "doubts": ["In this step both of the molecule's halves form new bonds. A step in which one atom is taken and the rest escapes as a radical wasn't searched, and may be easier.", "Some of these results are doubtful; see the notes after them."], "reacting_bonds": {"mechanism_searched": "The reacting Si atom gains Cl, and the Si atom from which it parts gains Cl.", "where_the_product's_search_began": "directly", "bonds_to_form": ["Si49–Cl83", "Si41–Cl84"], "bonds_to_break": ["Cl83–Cl84", "Si49–Si41"]}, "outcome": "No path for this step was found, so the barrier is unknown. The search ended thus: “The search with the potential found no path.” The product is the lowest that a separate search with the potential found, relaxed by DFT. That was the first search's, and a lower one was then found. But a freer search for the etchant's first reaction there, which has a record of its own, did find a path on which this bond parts.", "values": [{"quantity": "barrier", "definition": "No path was found.", "eV": null}, {"quantity": "reaction energy", "definition": "The energy of the surface after the step less that of the reactants apart. It's negative where the step releases energy.", "eV": {"r²SCAN+rVV10": -2.43, "HSE06-D3(BJ)": -2.4, "rev-vdW-DF2": -2.22, "RPBE": -0.9}, "agreement": "The slab's 3 methods with dispersion agree on the sign, and span 0.21 eV, or 9% of r²SCAN+rVV10's value. RPBE, without dispersion, has the same sign as r²SCAN+rVV10.", "zero_point_term_to_add_eV": {"r²SCAN+rVV10": 0.07}}, {"quantity": "reaction energy to the lowest product found", "definition": "The same equation's energy, to the lowest product of a separate search over sites and conformers, which a learned potential proposed and DFT relaxed. No path to that product was calculated. This case's series take this value. Its route or site: directly. In it Si41 is bonded to Cl84, Si34, Si50 and Si37; Si49 is bonded to Cl81, Cl83, Cl73 and Ge48; Cl83 is bonded to Si49; Cl84 is bonded to Si41.", "eV": {"r²SCAN+rVV10": -2.79, "HSE06-D3(BJ)": -2.65, "rev-vdW-DF2": -2.55, "RPBE": -1.49}, "agreement": "The slab's 3 methods with dispersion agree on the sign, and span 0.24 eV, or 9% of r²SCAN+rVV10's value. RPBE, without dispersion, has the same sign as r²SCAN+rVV10."}], "states": {"about": "All of these are r²SCAN+rVV10's, unless a key names another method. An atom's number is its place in the cell, and a bonded neighbour is any atom within about 1.3 times the sum of the covalent radii, which at a saddle can be a mere contact. Energies count from the surface before the step, with any arriving gas far away. A slab's gap and edges are those of the whole thin slab at its k-points, surface states and underside included, so they aren't the material's own. Those points omit Γ, so they can overstate even the slab's gap, and serve only to compare states. Where a molecule has no bound empty level, its LUMO is a state of its box. The dipole is the whole cell's, and is positive where its positive end is on top. Bader's charges are left out where their basins were doubtful, and on a slab with covalent bonds between like atoms, where their signs can mislead. Hirshfeld's are on another scale, and are usually several times smaller. ", "in_order": [{"state": "the surface before the step", "is": "a minimum", "lengths_Å": {"Si49–Si41": 2.39}, "bonded_neighbours_Å": {"Si41": "Si37 2.35, Si50 2.36, Si49 2.39, Si34 2.42", "Si49": "Cl81 2.08, Cl73 2.13, Si41 2.39, Ge48 2.48"}, "hirshfeld_charges_e": {"Si41": -0.02, "Si49": 0.21}, "gap_eV": {"r²SCAN+rVV10": 1.49, "HSE06-D3(BJ)": 1.93}, "band_edges_from_the_vacuum_eV": {"r²SCAN+rVV10": {"highest_filled": -6.11, "lowest_empty": -4.62}, "HSE06-D3(BJ)": {"highest_filled": -6.38, "lowest_empty": -4.45}}, "dipole_e_Å": -0.61}, {"state": "the arriving gas", "is": "a molecule of Cl₂", "lengths_Å": {"Cl83–Cl84": 1.99}, "bonded_neighbours_Å": {"Cl83": "Cl84 1.99", "Cl84": "Cl83 1.99"}, "hirshfeld_charges_e": {"Cl83": 0.0, "Cl84": 0.0}, "homo_lumo_gap_eV": {"r²SCAN+rVV10": 3.5, "HSE06-D3(BJ)": 4.8}}, {"state": "the surface after the step", "is": "a minimum", "energy_eV": -2.43, "lengths_Å": {"Si49–Cl83": 2.03, "Si41–Cl84": 2.13, "Cl83–Cl84": 3.46, "Si49–Si41": 4.11}, "bonded_neighbours_Å": {"Si41": "Cl84 2.13, Si50 2.30, Si37 2.31, Si34 2.35", "Si49": "Cl83 2.03, Cl81 2.05, Cl73 2.06, Ge48 2.44", "Cl83": "Si49 2.03", "Cl84": "Si41 2.13"}, "hirshfeld_charges_e": {"Si41": 0.07, "Si49": 0.24, "Cl83": -0.08, "Cl84": -0.02}, "gap_eV": {"r²SCAN+rVV10": 1.64, "HSE06-D3(BJ)": 2.09}, "band_edges_from_the_vacuum_eV": {"r²SCAN+rVV10": {"highest_filled": -6.19, "lowest_empty": -4.55}, "HSE06-D3(BJ)": {"highest_filled": -6.5, "lowest_empty": -4.41}}, "dipole_e_Å": -0.63}]}, "structures": {"about": "Positions in Å of the reacting groups and the atoms that hold them, with the vacuum along +z. The minima and saddles are r²SCAN+rVV10's. The slab is periodic in its plane, so two bonded atoms may be printed a cell apart.", "the surface before the step": "Si34 2.76 8.13 12.50; Si37 5.42 5.39 12.25; Si41 4.21 6.69 13.79; Ge48 1.34 4.17 13.87; Si49 2.60 5.76 15.29; Si50 6.04 7.61 14.96; Cl73 2.50 7.78 15.96; Cl81 1.95 5.03 17.13", "the surface after the step": "Si34 2.63 8.12 12.44; Si37 5.49 5.45 12.09; Si41 4.28 6.83 13.51; Ge48 1.24 3.98 13.99; Si49 1.45 5.27 16.05; Si50 5.90 7.82 14.79; Cl73 2.05 7.23 15.91; Cl81 -0.55 5.31 16.51; Cl83 2.25 4.62 17.80; Cl84 4.02 5.23 14.90"}, "notes_on_the_results": {"doubts": ["The layer is crowded, with a Cl of the reacting atom 3.01 Å from another atom's, and the energies include that strain or its relief."]}, "run_times": ["search for the lowest product with the learned potential PET-MAD and D3(BJ), 2 runs (82 to 84 atoms): 231 to 339 s each on 16 vCPUs (AMD EPYC).", "relaxations with the learned potential PET-MAD and D3(BJ) (82 atoms): 111 s on 8 vCPUs (AMD EPYC).", "search for the step's paths with the learned potential PET-MAD and D3(BJ), 2 runs (84 atoms): 1,771 to 3,282 s each on 16 vCPUs (AMD EPYC).", "starts for a second search with the learned potential PET-MAD and D3(BJ), 2 runs (84 atoms): 260 to 320 s each on 8 vCPUs (AMD EPYC).", "searches for saddles and their ends with a learned potential, and not DFT, 2 runs (84 atoms): 85 to 105 s each on one shared H100.", "single points of a molecule or a capped cluster in HSE06-D3(BJ), ωB97M-V, r²SCAN+rVV10, in a triple-zeta basis, in PySCF, 2 runs (2 to 20 atoms): 11 to 200 s each on 8 vCPUs (AMD EPYC, Intel Xeon).", "single points of a molecule or a capped cluster in HSE06-D3(BJ), ωB97M-V, r²SCAN+rVV10, in a triple-zeta basis, in PySCF, 3 runs (22 atoms): 201 to 247 s each on 16 vCPUs (AMD EPYC, Intel Xeon).", "search for open lines to the bond with the learned potential PET-MAD and D3(BJ) (84 atoms): 244 s on 16 vCPUs (Intel Xeon).", "search for an intact product with the learned potential PET-MAD and D3(BJ) (84 atoms): 471 s on 16 vCPUs (AMD EPYC)."]}